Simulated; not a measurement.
{"formula": "Hg5SeS4", "space_group": "P3m1", "property": "relaxed structure and formation energy", "method": {"name": "r²SCAN+rVV10", "program": "our DFT code", "known_error": "On compounds with a large volume per atom in our tests, it missed measured formation enthalpies by 0.06 eV per atom and volumes by 1.7% on average. Its competing phases and elements may have used one too. Put on one zero, their energies agreed within 0.13 meV per atom in nine of ten, but about one magnetic run in fifty ended in another state."}, "notes": ["A learned potential took the relaxation's first steps, and DFT finished it. No distortion of lower symmetry was looked for, except any that an order of spins or orbitals brings, so the crystal may be unstable against one.", "The values with spin–orbit coupling rest on a further run, with no atom moved. All the others leave it out. In our tests on six compounds, our DFT code and VASP differed by 0.01 eV per atom on average in the coupling's effect on the formation energy.", "The hull is built from a list of measured and predicted phases of these elements, in the same method. Most of those were relaxed by a learned potential and then loosely by DFT, which in a few left the potential's cell as it was.", "A label such as Hg1 counts that element's sites, in the structure's order.", "The formation energy is relative to solid Hg, trigonal Se and orthorhombic S₈.", "Our list of phases has no other structure of this formula, so none was compared."], "caution": "Some of these results are doubtful; see the notes after them.", "values": {"formation_energy_eV_per_atom": -0.199, "energy_above_hull_meV_per_atom": 45, "cohesive_energy_eV_per_atom": 2.07, "band_gap_eV": 0.0, "states_at_fermi_level_per_eV_per_atom": 0.009, "unenhanced_sommerfeld_coefficient_mJ_per_K2_per_mol_of_atoms": 0.02, "density_g_per_cm3": 7.65, "volume_Å3_per_atom": 26.27, "magnetic_order": "none", "formation_energy_with_spin_orbit_eV_per_atom": -0.211, "band_gap_with_spin_orbit_eV": 0.0, "states_at_fermi_level_with_spin_orbit_per_eV_per_atom": 0.0, "dimensions_of_bonding": 3, "is_polar": true, "nearest_neighbours_Å": {"Hg–S": 2.54, "Hg–Se": 2.63}, "neighbours": {"Hg1, Hg2, Hg3, Hg6, Hg7 and Hg10": "4 S at 2.56 to 2.57 Å [HgS₄ tetrahedron]", "Hg4 and Hg5": "3 S at 2.56 Å and 1 Se at 2.66 to 2.67 Å [HgS₃Se tetrahedron]", "Hg8 and Hg9": "1 S at 2.54 to 2.55 Å and 3 Se at 2.63 Å [HgSSe₃ tetrahedron, angles 106 to 113°]", "Se1 and Se2": "4 Hg at 2.63 to 2.67 Å", "S1, S2, S3, S4, S5, S6, S7 and S8": "4 Hg at 2.54 to 2.57 Å"}, "lowest_mixture_of_other_formulas": [{"formula": "HgS", "space_group": "P3_221", "share_of_atoms": 0.8, "formation_energy_eV_per_atom": -0.242, "structure_is_from": "the Materials Project"}, {"formula": "HgSe", "space_group": "P3_221", "share_of_atoms": 0.2, "formation_energy_eV_per_atom": -0.254, "structure_is_from": "the Materials Project"}], "energy_above_that_mixture_meV_per_atom": 45}, "structure": {"cell": {"a": 4.202, "c": 34.362}, "sites": [["Hg", "1a", 0, 0, 0], ["Hg", "1a", 0, 0, 0.1965], ["Hg", "1a", 0, 0, 0.3931], ["Hg", "1a", 0, 0, 0.5981], ["Hg", "1a", 0, 0, 0.8033], ["Hg", "1b", "1/3", "2/3", 0.0983], ["Hg", "1b", "1/3", "2/3", 0.2948], ["Hg", "1b", "1/3", "2/3", 0.491], ["Hg", "1b", "1/3", "2/3", 0.696], ["Hg", "1b", "1/3", "2/3", 0.9017], ["Se", "1a", 0, 0, 0.5206], ["Se", "1a", 0, 0, 0.7257], ["S", "1a", 0, 0, 0.1219], ["S", "1a", 0, 0, 0.3185], ["S", "1a", 0, 0, 0.9253], ["S", "1b", "1/3", "2/3", 0.0236], ["S", "1b", "1/3", "2/3", 0.2202], ["S", "1b", "1/3", "2/3", 0.4169], ["S", "1b", "1/3", "2/3", 0.622], ["S", "1b", "1/3", "2/3", 0.827]], "relaxed_in": "r²SCAN+rVV10", "before_relaxation": {"source": "a calculated one from the Alexandria database", "space_group": "P3m1", "cell": {"a": 4.276, "c": 34.985}, "sites": [["Hg", "1a", 0, 0, 0], ["Hg", "1a", 0, 0, 0.1965], ["Hg", "1a", 0, 0, 0.3932], ["Hg", "1a", 0, 0, 0.5982], ["Hg", "1a", 0, 0, 0.8034], ["Hg", "1b", "1/3", "2/3", 0.0983], ["Hg", "1b", "1/3", "2/3", 0.2949], ["Hg", "1b", "1/3", "2/3", 0.4912], ["Hg", "1b", "1/3", "2/3", 0.6962], ["Hg", "1b", "1/3", "2/3", 0.9017], ["Se", "1a", 0, 0, 0.5207], ["Se", "1a", 0, 0, 0.7256], ["S", "1a", 0, 0, 0.122], ["S", "1a", 0, 0, 0.3188], ["S", "1a", 0, 0, 0.9253], ["S", "1b", "1/3", "2/3", 0.0237], ["S", "1b", "1/3", "2/3", 0.2204], ["S", "1b", "1/3", "2/3", 0.4173], ["S", "1b", "1/3", "2/3", 0.6222], ["S", "1b", "1/3", "2/3", 0.827]]}}, "notes_on_the_results": {"notes": ["The states at the Fermi level are averaged over about 0.1 eV. The mesh of k-points doesn't resolve so few, so they and the Sommerfeld coefficient are only rough.", "Through its 0 to 3 Se and 1 to 4 S, each Hg shares corners with 12 Hg (Hg–S/Se–Hg 106 to 113°).", "The HgSe in the mixture lies 24 meV per atom below its usual form, which is in space group F-43m (COD 9000047).", "The relaxed crystal is itself among the listed phases, one from Alexandria.", "No lower state came from starting with parallel spins.", "Any gap is under 0.05 eV, as the valence and conduction bands touch or nearly do.", "With spin–orbit coupling it has no gap, as the valence and conduction bands touch. Without it there is none, as they touch.", "Its bands, in r²SCAN+rVV10, touch or overlap only slightly, and that functional can close a real gap."]}, "run_times": {"relaxation_and_ground_state": ["The learned potential PET-MAD, first guess at the structure, which DFT may not use (20 atoms): 11 s on 4 vCPUs (AMD EPYC).", "Our DFT code, r²SCAN+rVV10 single point, 5 runs (20 atoms): from 28 s (36 k-points, spin-polarised) to 69 s (225 k-points) on 4 vCPUs, summing to 3.4 min.", "Our DFT code, r²SCAN+rVV10 relaxation (20 atoms, 144 k-points, 5 steps): 81 s on 4 vCPUs (Intel Xeon 6975P-C).", "Our DFT code, r²SCAN+rVV10 single point with band energies, 3 runs (20 atoms, 144 k-points): from 21 s (bands at 7 k-points) to 74 s (bands at 170 k-points) on 16 vCPUs (AMD EPYC), summing to 2.2 min.", "Our DFT code, r²SCAN+rVV10 single point with density of states (20 atoms, 49 k-points, 392-point k-mesh for the density of states): 39 s on 16 vCPUs (AMD EPYC).", "Our DFT code, r²SCAN+rVV10+SOC single point with density of states (20 atoms, 49 k-points, 392-point k-mesh for the density of states): 6.3 min on 16 vCPUs (AMD EPYC).", "Our DFT code, r²SCAN+rVV10+SOC single point with band energies (20 atoms, 49 k-points, bands at 8 k-points): 36 s on 16 vCPUs (AMD EPYC).", "Together these used 2.9 vCPU-hours."]}}